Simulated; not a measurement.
{"subject": "Diffusion of one Nb adatom on bare β-Si₃N₄(0001)", "series": ["Adatoms on bare β-Si₃N₄(0001), in which the adatom changes", "Nb adatoms on bare faces of compounds and semiconductors, in which the substrate changes"], "substrate": "The cell has H₁₈N₆₀Si₄₅ and one adatom, in 13.16 × 13.16 Å at 120°, and is 22.8 Å high. The slab was cut from the bulk crystal, with five atomic planes. Its lowest layers are held at the bulk's places, and their cut bonds are capped with H. Its top was annealed with the learned potential PET-MAD-S 1.6, and r²SCAN+rVV10 then chose among several forms. Its lattice constants are r²SCAN+rVV10's. This is the cleaved face, whose threefold Si and twofold N atoms have states in the gap. The crystal's own narrow channels run straight through the slab, to its held back. So a structure in which the slab's atoms have moved far can count some of that gain as binding. The clean slab was relaxed in each semilocal method, also from one random shake, which found nothing lower by over 0.02 eV.", "method": {"r²SCAN+rVV10": "Plane-wave PAW in the DFT code, with a cutoff of 510 eV (the middle of a smooth one), 2 × 2 k-points centred on Γ, Gaussian smearing of 0.01 eV extrapolated to zero, and a dipole correction. Spin is collinear, with a free moment. Each site and saddle is converged to 0.03 eV/Å on DFT's own forces, and each saddle's DFT curvature along its path is negative or nearly zero, unless a doubt says otherwise. Forces had an SCF tolerance of 1e-6 eV an atom, which is looser than the default. Each energy had the default, and the program's search for lower electronic states.", "rev-vdW-DF2": "Converged in the same way in the same cell, with a cutoff of 510 eV. Its points began at r²SCAN+rVV10's, and it had no search of its own for other sites or paths.", "PBEsol": "Converged in the same way in the same cell, with a cutoff of 510 eV. Its points began at r²SCAN+rVV10's, and it had no search of its own for other sites or paths.", "HSE06+D3(BJ)": "Single points on r²SCAN+rVV10's structures, at 510 eV, with the search for lower electronic states. D3 has its published weights, under which its coefficients can jump along a path, so the barriers are HSE06's without it. Only each route's highest saddle was repeated.", "search": "The learned potential PET-MAD-S v1.6.0, corrected to this case's 273 r²SCAN+rVV10 points, proposed the structures. From 17 unlike places it found 41 sites and traced 75 paths between sites. Exchange with the surface's atoms isn't covered. Every energy here is DFT's, but which sites a saddle joins, and the stability of each point in other directions, rest on that corrected potential. Routes that stop at a minimum beneath the surface weren't sought.", "left_out": "The energies have no zero-point or thermal part, and no spin–orbit coupling. The cell is neutral, and the surface has no defects but those named."}, "known_errors": ["Against 87 measured barriers on flat faces, mostly of metals, r²SCAN+rVV10's median error is 26% (0.08 eV), more often too high than too low, which misses our mark of 20%. Between cases that share an adatom or a substrate and differ by over 0.1 eV, it has the right order in 169 of 186 pairs, with a mean error of 47% of the mean difference. The measurements have errors too, and those of different laboratories sometimes differ severalfold. Only 9 of them aren't on metals (Ge(001), Si(001), TiO2(110), graphene), and there the median error is 31% (0.09 eV), or 26% in PBEsol.", "Against 26 measured adsorption energies of metal atoms, nearly all on metals, r²SCAN+rVV10's median error is 26% (0.53 eV; always guessing the measured median gives 15%), and it binds too strongly in 21. That misses our mark of 10%.", "A harder search from other starts, begun on another potential, was made for 19 random cases of this sort (4 slower ones, on the less symmetric faces above all, had not ended, and may do worse). It changed 1 of 18 barriers by over 0.03 eV (+0.12 eV), and 3 more had a value in only one of the searches. Rearranged structures are only met by chance, and it met one over 0.1 eV below the usual search's lowest in 4 of those cases. In one its lowest site was 0.1 eV (3%) lower.", "Thicker or wider slabs of this sort weren't tried with an adatom."], "meanings": "An adsorption energy is from the clean slab and the free atom, and is negative where the atom binds. A barrier for hopping is the highest saddle on the lowest route that was found from the adatom's lowest site to a copy of it, less that site's energy. A structure counts as rearranged, and not as a site, if an atom of the slab has left its place, or if the adatom lies over 2 Å below where it would touch the slab from above (by covalent radii).", "doubts": ["Some of these results are doubtful; see the notes after them."], "energies_eV": {"adsorption energy": {"r²SCAN+rVV10": -7.389, "rev-vdW-DF2": -7.657, "PBEsol": -8.274, "HSE06+D3(BJ)": -7.434}}, "not_found": ["r²SCAN+rVV10 has no barrier for hopping in the easiest direction, as its search ended with no route whose site and highest saddle it had both matched to converged ones."], "agreement_between_methods": ["The adsorption energy spans 0.885 eV among these 4 methods, or 12% of their mean size.", "They agree on the sign of each energy that more than one of them gives."], "sites_and_saddles_in_r²SCAN+rVV10": {"lowest site": {"nearest_neighbours_A": "1 N at 1.98, 1 N at 2.09, 1 N at 2.32, 1 N at 2.47, 1 Si at 2.73, 1 Si at 2.79", "height_over_the_clean_slab's_outermost_atom_A": 0.05, "most_displaced_atom_of_the_slab": "Si, by 1.20 Å, with its neighbours 1 N at 1.77, 1 N at 1.83, 1 N at 1.85, 1 Si at 2.57, 1 Nb at 2.73 Å", "adatom's_Bader_charge_e": 1.87, "adatom's_Hirshfeld_moment_muB": 1.17, "cell's_moment_muB": 1.0, "highest_filled_and_lowest_empty_level_at_the_sampled_k_points_from_the_vacuum_eV": {"r²SCAN+rVV10": [-5.43, -4.27], "HSE06+D3(BJ)": [-5.76, -4.05]}, "atoms_around_the_adatom_A": "Nb 0.00 0.00 0.00; N -0.54 -1.90 -0.21; N 0.25 2.03 -0.42; N 2.02 -1.06 -0.38; N -1.67 0.70 -1.68; Si -2.62 0.75 -0.09; Si 1.93 1.97 -0.37; Si 1.22 -2.54 -0.48; Si -0.73 2.21 -1.79; N 2.46 1.18 -1.81; Si -1.01 -2.61 -1.76; Si 2.99 -0.48 -1.70; N 0.64 -3.02 -1.99; N 0.20 2.12 -3.24; Si -2.24 -0.10 -3.16; N -1.53 -1.67 -3.16; N -4.06 -0.28 -0.01"}}, "clean_surface": {"band_edges_on_a_Γ_centred_3x3_mesh_from_the_vacuum_eV": {"r²SCAN+rVV10": [-6.19, -3.34], "HSE06+D3(BJ)": [-6.75, -3.02]}, "the_same_at_the_k_points_of_the_adatom's_runs,_which_can_miss_the_edges": {"r²SCAN+rVV10": [-6.19, -3.35], "HSE06+D3(BJ)": [-6.75, -3.03]}}, "free_atom": {"moment_muB": {"r²SCAN+rVV10": 5.0, "rev-vdW-DF2": 5.0, "PBEsol": 5.0, "HSE06+D3(BJ)": 5.0}, "has_fractional_occupations_in": ["rev-vdW-DF2", "PBEsol"]}, "notes_on_the_results": {"doubts": ["The search in r²SCAN+rVV10 stopped at its limit of paths or time, with rival routes untraced, so a barrier may be too high.", "At the lowest site the atom lies within the top layers, with six or more of their atoms around it, so it is no ordinary adatom."]}, "run_times": ["r²SCAN+rVV10 relaxation of a clean slab (123 atoms): 97 s on 16 vCPUs (AMD EPYC).", "search for sites and paths on the learned potential PET-MAD-S v1.6.0 (124 atoms): 2,648 s on 16 vCPUs (AMD EPYC).", "r²SCAN+rVV10 single points that steer the search in the DFT code, 17 runs (124 atoms): 158 to 663 s each on 16 vCPUs (AMD EPYC, AMD EPYC 9755, Intel Xeon, Intel Xeon 6975P-C, Intel Xeon Platinum 8375C).", "search for sites and paths on the learned potential PET-MAD-S v1.6.0, corrected to the DFT points so far, 8 runs (124 atoms): 10,145 to 20,939 s each on 16 vCPUs (AMD EPYC, Intel Xeon).", "r²SCAN+rVV10 points that settle a minimum, and its search for lower states, in the DFT code, 2 runs (124 atoms): 896 to 927 s each on 16 vCPUs (AMD EPYC, Intel Xeon).", "r²SCAN+rVV10 points that settle a saddle, and its search for lower states, in the DFT code, 3 runs (124 atoms): 543 to 2,010 s each on 16 vCPUs (AMD EPYC).", "r²SCAN+rVV10 single points that steer the search in the DFT code, 25 runs (124 atoms): 14 to 34 s each on one H100.", "r²SCAN+rVV10 points that settle a minimum, and its search for lower states, in the DFT code, 7 runs (124 atoms): 64 to 190 s each on one H100.", "r²SCAN+rVV10 points that settle a saddle, and its search for lower states, in the DFT code, 9 runs (124 atoms): 49 to 243 s each on one H100.", "r²SCAN+rVV10 single point of a clean slab, with the search for lower states, in the DFT code (123 atoms): 93 s on 16 vCPUs (AMD EPYC).", "r²SCAN+rVV10 states of a free atom in the DFT code (1 atoms): 89 s on 8 vCPUs (AMD EPYC).", "r²SCAN+rVV10 single point of a clean slab, for its band edges, in the DFT code (123 atoms): 9 s on one H200.", "rev-vdW-DF2 relaxation of a clean slab, 2 runs (123 atoms): 43 to 146 s each on 16 vCPUs (AMD EPYC).", "rev-vdW-DF2 single point of a clean slab, with the search for lower states, in the DFT code (123 atoms): 86 s on 16 vCPUs (AMD EPYC).", "rev-vdW-DF2 states of a free atom in the DFT code (1 atoms): 48 s on 8 vCPUs (AMD EPYC).", "rev-vdW-DF2 points that settle a minimum, and its search for lower states, in the DFT code (124 atoms): 76 s on one H100.", "PBEsol relaxation of a clean slab, 2 runs (123 atoms): 29 to 96 s each on 16 vCPUs (AMD EPYC).", "PBEsol single point of a clean slab, with the search for lower states, in the DFT code (123 atoms): 79 s on 16 vCPUs (AMD EPYC).", "PBEsol states of a free atom in the DFT code (1 atoms): 17 s on 8 vCPUs (AMD EPYC).", "PBEsol points that settle a minimum, and its search for lower states, in the DFT code (124 atoms): 110 s on one H100.", "HSE06+D3(BJ) single point of a clean slab, with the search for lower states, in the DFT code (123 atoms): 34 s on one H100.", "HSE06+D3(BJ) states of a free atom in the DFT code (1 atoms): 251 s on 8 vCPUs (AMD EPYC).", "HSE06+D3(BJ) single point of a clean slab, for its band edges, in the DFT code (123 atoms): 9 s on one H100.", "HSE06+D3(BJ) single points, with the search for lower states, in the DFT code (124 atoms): 39 s on one H100."]}